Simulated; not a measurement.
{"formula": "MgHg4S5", "space_group": "P3m1", "property": "Pockels effect", "method": {"name": "r²SCAN perturbation theory for χ⁽²⁾, the Raman tensors and the Born charges, and r²SCAN+rVV10 finite displacements for the vibrations at Γ, in a clamped cell at 0 K and at low optical frequency", "program": "The DFT code, with our own scripts for combining those by Veithen, Gonze and Ghosez's formula", "known_error": "The error of these figures isn't known, since our tests against measurement counted no such run."}, "notes": ["The values leave out spin–orbit coupling.", "The remaining notes are on the crystal's structure and ground state.", "The ground state's two gaps alone don't show whether spin–orbit coupling has inverted the bands."], "caution": "Some of these results are doubtful; see the notes after them.", "values": {"largest_r_pm_per_V": null, "largest_n3r_pm_per_V": null, "largest_n3r_over_the_permittivity_along_the_field_pm_per_V": null}, "structure": {"cell": {"a": 4.138, "c": 33.705}, "sites": [["Mg", "1a", 0, 0, 0], ["Mg", "1a", 0, 0, 0.1949], ["Hg", "1a", 0, 0, 0.3927], ["Hg", "1a", 0, 0, 0.596], ["Hg", "1a", 0, 0, 0.7995], ["Hg", "1b", "1/3", "2/3", 0.0954], ["Hg", "1b", "1/3", "2/3", 0.2905], ["Hg", "1b", "1/3", "2/3", 0.4943], ["Hg", "1b", "1/3", "2/3", 0.6977], ["Hg", "1b", "1/3", "2/3", 0.901], ["S", "1a", 0, 0, 0.1221], ["S", "1a", 0, 0, 0.3169], ["S", "1a", 0, 0, 0.5203], ["S", "1a", 0, 0, 0.7237], ["S", "1a", 0, 0, 0.9272], ["S", "1b", "1/3", "2/3", 0.0196], ["S", "1b", "1/3", "2/3", 0.2145], ["S", "1b", "1/3", "2/3", 0.4185], ["S", "1b", "1/3", "2/3", 0.622], ["S", "1b", "1/3", "2/3", 0.8254]], "relaxed_in": "r²SCAN+rVV10", "starting_structure": "a calculated one from the Alexandria database"}, "ground_state": {"method": "r²SCAN+rVV10", "program": "dft", "energy_above_hull_meV_per_atom": 52, "magnetic_order": "none"}, "notes_on_the_results": {"notes": ["This run failed a check, so its figures are only in these notes, as calculated, and aren't given as values. In r²SCAN+rVV10 the gap is only 0.18 eV, under our limit of 0.3 eV, below which a response of third order may be far off. In r²SCAN+rVV10 the least direct gap is only 0.18 eV, under our limit of 0.7 eV, below which a response of third order depends strongly on the gap, and may not be converged. In r²SCAN+rVV10 the least direct gap is only 0.18 eV, under our limit of 0.3 eV, below which the response to a field may not be converged.", "The electrons' response keeps r²SCAN's own gap, which is about 0.2 eV on its k-mesh, though a mesh can miss the band edges. The cell is clamped, as above its acoustic resonances, so the part that a piezoelectric strain adds is left out.", "r in pm/V, with its electrons' and its ions' parts in brackets, and x along a and z along c: r₃₃ = +14.8 (+10.3, +4.55), r₅₁ = −6.14 (−3.81, −2.32), r₁₃ = −3.65 (−3.02, −0.63), r₂₂ = +1.15 (+0.41, +0.74), and symmetry gives the rest.", "The largest coefficient for any polarisation of the light and direction of the field is 14.8 pm/V, for light polarised along c and a field along c. The clamped permittivity along that field is 14.5.", "Of that coefficient, taken as positive, the electrons give +10.3 pm/V and the ions +4.55. The ions' largest parts come from the vibrations at 204 cm⁻¹ (+3.76 pm/V, with its kinetic energy 75% on S, 14% on Mg and 10% on Hg) and 149 cm⁻¹ (+1.69 pm/V, with 55% on S, 24% on Hg and 21% on Mg).", "The electrons' refractive index n at low frequency is 3.083 for light polarised across c and 2.745 along it. A field E changes the refractive index n by −n³rE/2.", "The product n³r reaches 307 pm/V, for about the same light and field as r.", "The ratio of n³r to the clamped permittivity along the field reaches 21.2 pm/V, for about the same light and field as r.", "The remaining notes are on the crystal's structure and ground state.", "In r²SCAN+rVV10, a gap as narrow as this crystal's is often half the real one, or less."]}, "run_times": {"this_property": ["r²SCAN DFPT Raman tensors and χ⁽²⁾ with their ground state (20 atoms, 36 k-points, 242-point k-mesh for the density and further k-points of its own for the field's response): 35 min on 16 vCPUs (AMD EPYC).", "r²SCAN+rVV10 finite-difference Γ-point phonons with their ground state (20 atoms, 144 k-points): 9.6 min on 16 vCPUs (AMD EPYC).", "r²SCAN DFPT permittivity and Born charges with their ground state (20 atoms, 144 k-points, 576-point k-mesh for the density and further k-points of its own for the field's response): 2.8 min on 16 vCPUs (AMD EPYC).", "Together these used 13 vCPU-hours."]}}